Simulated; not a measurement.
{"formula": "V2GeC", "space_group": "P6_3/mmc", "property": "relaxed structure and ground state", "method": {"name": "MS2", "program": "VASP 6.6.1", "in_general": "The crystal is relaxed with density functional theory in VASP, a plane-wave PAW code, using MS2, a meta-GGA functional, with spin. DFT starts from a learned potential's guess (PET-MAD or PET-OMat) where that lies near the starting structure, and from the starting structure too where the guess goes far. A few collinear magnetic orders are tried wherever a moment survives, and the relaxation keeps the starting symmetry unless such an order lowers it. All this is at 0 K, for perfectly ordered crystals, without zero-point energy, spin–orbit coupling, a Hubbard U or long-range dispersion forces. VASP gives the energies, forces and stresses, and our own optimiser moves the atoms and the cell, with the stress corrected for the finite cutoff. In our tests, runs on one structure settled in states up to 0.17 eV per atom apart, and volumes were up to 8% too small."}, "values": {"volume_Å3_per_atom": 11.58, "density_g_per_cm3": 6.69, "formation_energy_eV_per_atom": -0.525, "band_gap_eV": 0.0, "magnetic_order": "none"}, "structure": {"cell": {"a": 2.99, "c": 11.969}, "sites": [["V", "4f", "1/3", "2/3", 0.5894], ["Ge", "2c", "1/3", "2/3", 0.25], ["C", "2a", 0, 0, 0]], "relaxed_in": "MS2", "starting_structure": "a calculated one from the Materials Project", "before_relaxation": {"space_group": "P6_3/mmc", "cell": {"a": 3.005, "c": 12.024}, "sites": [["V", "4f", "1/3", "2/3", 0.5892], ["Ge", "2c", "1/3", "2/3", 0.25], ["C", "2a", 0, 0, 0]]}}, "notes_on_the_results": {"notes": ["Relaxed V₂GeC: space group P6_3/mmc, 8 atoms in the primitive cell, 11.58 Å³ per atom, 6.69 g/cm³", "Neighbours: V has 3 C at 2.03 Å, 3 Ge at 2.58 Å and 9 V (3 at 2.75 and 6 at 2.99 Å). Ge has 6 V at 2.58 Å and 6 Ge at 2.99 Å [distorted anticuboctahedron]. C has 6 V at 2.03 Å [CV₆ octahedron, angles 85 to 95°].", "Formation energy: −0.525 eV per atom, from bcc V (space group Im-3m), Ge (space group Fd-3m) and graphite (space group P6_3/mmc).", "Magnetism: no moments. No lower state came from starting with parallel or opposed spins.", "Band gap (MS2): none, so it is a metal. The density of states at the Fermi level, averaged over about 0.1 eV, is 0.58 per eV per atom."]}, "run_times": {"this_calculation": ["VASP, MS2 single point, 10 runs (8 atoms): from 2.1 min (363 k-points, light settings) to 8.1 min (363 k-points, spin-polarised, light settings) on 4 vCPUs, summing to 55 min.", "VASP, MS2 single point, 2 runs (16 atoms, 162 k-points, spin-polarised, light settings): 9.7 to 29 min each on 16 vCPUs.", "The learned potential PET-OMat, finite-difference Hessian to precondition DFT's relaxation, 2 runs (8 atoms): 8 to 11 s each on 4 vCPUs.", "VASP, MS2 relaxation, 2 runs (8 atoms): 5.6 min (300 k-points, 4 steps) and 6.1 min (676 k-points, 3 steps) on 16 vCPUs (AMD EPYC).", "VASP, MS2 single point with band energies (8 atoms, 676 k-points, bands at 124 k-points): 4.8 min on 16 vCPUs (AMD EPYC).", "Together these used 18 vCPU-hours."]}}